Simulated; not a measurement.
{"formula": "Pr3Ag4Sn4", "space_group": "Immm", "property": "surface energy and work function", "of": {"face": "(0 1 1)", "termination": "PrAg, with Sn at 0.40 Å beneath it as cut"}, "method": {"name": "r²SCAN on a slab", "program": "our DFT code", "known_error": "In our r²SCAN tests, work functions were 0.2 eV too low on average and up to 0.7 (37 faces of 16 crystals), and five elements' mean surface energies within 21% of measurement; compounds' are untested."}, "notes": ["The surface stress is rough: in our test on one face of a metal, it went from 0.8 to 1.9 N/m with the mesh and the thickness.", "The slab is bare and stoichiometric. A learned potential (PET-OMat) chose its cut and starting positions, from which r²SCAN relaxed it. A reconstruction may have been missed, and no other thickness was tried.", "The values leave out spin–orbit coupling.", "The remaining notes are on the crystal's structure and ground state.", "Pr is calculated as trivalent, with its 4f electrons held in the core, so their moment and levels are left out. Its PAW file is pslibrary's, regenerated with an added f projector that was set by agreement with VASP.", "The ground state's values with spin–orbit coupling are our DFT code's without it, plus the changes that VASP finds in r²SCAN, since our DFT code can't add it with our PAW files that hold 4f electrons in the core."], "structure": {"cell": {"a": 4.696, "b": 7.403, "c": 15.606}, "sites": [["Pr", "2a", 0, 0, 0], ["Pr", "4j", 0.5, 0, 0.3696], ["Ag", "8l", 0, 0.3067, 0.3304], ["Sn", "4h", 0, 0.1935, 0.5], ["Sn", "4i", 0, 0, 0.2156]], "relaxed_in": "r²SCAN", "starting_structure": "a calculated one from the Materials Project", "slab": {"atoms": 22, "thickness_A": 13.4, "surface_cell": {"a": 4.7, "b": 8.95, "gamma": 74.8}}}, "values": {"surface_energy_J_per_m2": 0.99, "work_function_eV": 3.78, "tensile_surface_stress_averaged_over_directions_N_per_m": 0.4, "outer_atoms_move_out_from_slab_middle_A": {"Ag": -0.46, "Pr": -0.18}}, "ground_state": {"method": "r²SCAN", "program": "our DFT code", "energy_above_hull_meV_per_atom": 0, "magnetic_order_without_4f_moments": "none"}, "notes_on_the_results": {"notes": ["The cut breaks 9.9 Pr–Ag (3.32 Å), 9.9 Pr–Sn (3.42 Å), 4.9 Ag–Sn (2.89 Å), 2.5 Pr–Pr (4.07 Å) and 2.5 Sn–Sn (2.86 Å) bonds per nm², for the two new faces together."]}, "run_times": {"this_property": ["The learned potential PET-OMat, first guess at the structure, which DFT may not use (11 atoms): 9 s on 4 vCPUs (AMD EPYC).", "The learned potential PET-OMat, screening and relaxations of candidate slabs, 4 runs (at most 112 atoms): from 41 s (1 face) to 6.6 min (13 faces) on 16 vCPUs, summing to 9.7 min.", "Our DFT code, r²SCAN relaxation in a fixed cell, 4 runs (cell with vacuum): from 40 s (22 atoms, 40 k-points, 5 steps) to 76 s (44 atoms, 20 k-points, 5 steps) on 16 vCPUs (AMD EPYC), summing to 4.2 min.", "Our DFT code, r²SCAN single point, 8 runs: from 31 s (11 atoms, 840 k-points) to 2.4 min (44 atoms, 48 k-points, cell with vacuum) on 16 vCPUs (AMD EPYC), summing to 8.9 min.", "Together these used 6.1 vCPU-hours.", "These runs were for 4 cuts of its faces together."]}}